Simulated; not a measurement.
{"formula": "YZrRu2", "space_group": "P4/mmm", "property": "Bader charges", "method": {"name": "r²SCAN, with Bader's analysis of the density", "program": "our DFT code", "known_error": "In our tests on over 100 crystals, our DFT code's and VASP's mean charges of an element differed by 0.01 e in the median, and by about 0.3 e at most, in perchlorates, where our DFT code's match a calculation with all the electrons."}, "notes": ["A Bader charge is not an oxidation state: in a salt it's usually smaller, and in an alloy it also counts how the atoms share the space.", "Our own script averages the atoms' charges, and gives any maximum of the density on a bond between two like atoms of a non-metal or metalloid to those atoms.", "Electrons between the atoms, as in an electride, count as an atom's unless the density has a maximum there."], "caution": "The crystal's structure or ground state is in some doubt; see the notes after the results.", "values": {"mean_charges_e": {"Y": 1.52, "Zr": 1.54, "Ru": -1.53}, "mean_basin_volumes_Å3": {"Y": 14.2, "Zr": 13.2, "Ru": 23.1}}, "structure": {"cell": {"a": 3.308, "c": 6.724}, "sites": [["Y", "1a", 0, 0, 0], ["Zr", "1b", 0, 0, 0.5], ["Ru", "2h", 0.5, 0.5, 0.2697]], "relaxed_in": "r²SCAN", "starting_structure": "a calculated one from the Open Quantum Materials Database"}, "ground_state": {"method": "r²SCAN", "program": "our DFT code", "energy_above_hull_meV_per_atom": 0, "magnetic_order": "none"}, "notes_on_the_results": {"notes": ["The remaining notes are on the crystal's structure and ground state.", "Learned potentials relaxed some other structures of this formula and put them higher, and DFT didn't calculate them, so one may still be lower."]}, "run_times": {"this_property": ["Our DFT code, r²SCAN single point with Bader charges (4 atoms, 2,744 k-points): 21 s on 4 vCPUs (AMD EPYC)."]}}